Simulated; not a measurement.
{"material": "amorphous SiO₂/largely crystalline HfO₂ with an oxide layer of 75% Ac and 25% Y", "family": "dipole layers between amorphous silica and largely crystalline hafnia", "design": {"dopant": "Y", "codopant": "Ac", "share": 75}, "added_cations_1e14_per_cm2": {"Ac": 5.44, "Y": 1.81}, "method": "Learned potentials made this structure. NEP89 quenched the two films, and PET-MAD relaxed them, and then, with every mass set to 25 u, melted the middle of the stack at 5000 K, held it at 3200 K for 4.5 ps, cooled it to 1400 K in 9 ps and then to 100 K, and relaxed it. r²SCAN at 500 eV (PAW, Γ point, dipole correction) then relaxed it for up to 12 steps, towards 0.12 eV/Å. Atoms tagged 0 stayed where the potentials put them, and those tagged 2 moved as one body. The undoped stacks' and crystalline oxides' values were calculated beforehand in the DFT code, with the same PAW files. A threshold shift is the vacuum step of a blank, which is the same stack with a layer of HfO₂, less this stack's.", "check_against_measurements": "This method missed its check: for six elements, differences between mean shifts were 0.32 V off, where 0.25 was allowed and predicting no change gives 0.44. That supports a large change's direction, and not its size. The other quantities are unchecked. No measured shift was compared for Ac. Measured with Y alone, in other stacks: −0.14 V for 0.1 nm of its oxide, and −0.22 V for 0.7 nm (Zheng et al., IEEE Transactions on Electron Devices, 2022).", "limits": "There is no silicon channel, gate metal or fixed charge, and the layer was put at the interface by hand. The potentials have no explicit long-range electrostatics. PET-MAD's energies favour large dipoles more than r²SCAN's do, so it probably exaggerates differences between layers. The slab's free faces can set its gap. The melt's height is fixed by an assumed volume for each oxide, which the added thickness mostly repeats.", "note": "This is one small glass. Its step scatters from glass to glass by 0.6 to 1.2 V, depending on the layer, so only the mean of many is a prediction. A state's shares are as the DFT code divides it among the atoms, and another division would give other shares.", "zero_of_the_shifts": "The blank only adds HfO₂ to HfO₂, which should shift nothing, yet its vacuum step lies 0.26 ± 0.05 V from that of the stack with no layer, for an unknown cause. So the zero of these shifts is unsure by about that much, and those from the blank were mostly more negative than the measured ones.", "threshold_shift_of_all_cells_V": {"mean": -0.555, "standard_error": 0.07, "cells": 128, "mean_from_the_stack_with_no_layer": -0.291}, "r2SCAN": {"vacuum_step_hafnia_less_silica_eV": -1.792, "slab_gap_eV": 3.729, "highest_filled_state_shares": {"Si": 0.0, "O": 0.88, "Hf": 0.03, "Y": 0.0, "Ac": 0.09}, "lowest_empty_state_shares": {"Si": 0.0, "O": 0.4, "Hf": 0.6, "Y": 0.0, "Ac": 0.0}, "threshold_shift_V": -0.074, "largest_force_left_eV_per_angstrom": 0.597, "dopants": {"Ac": {"effective_coordination_number": 5.73, "oxygen_bond_angstrom": 2.551, "share_of_its_oxygens_on_Si": 0.56, "share_of_its_oxygens_on_Hf": 0.44}, "Y": {"effective_coordination_number": 3.77, "oxygen_bond_angstrom": 2.141, "share_of_its_oxygens_on_Si": 1.0, "share_of_its_oxygens_on_Hf": 0.0}}, "Si_O_Si_bridges": 38, "oxygens_on_one_Si": 20, "O_O_bonds": 0}, "structure_from_the_learned_potentials": {"cell_angstrom": [10.5, 10.5, 30.0], "elements": "Si O O O O Si O Si O O O O O O O O Si O O O O Si Si O Si Si Si Si O O O O O O O O O Si O O O Si Si O O O Si O Si Si Si Si O O Si O O O O O O O Si Si O O Si Si O Si O O O O O O O Hf O O O O O O Hf Hf Hf Hf Hf Hf Hf O O Hf Hf Hf Hf Hf Hf Hf Hf Hf Hf O O O O O Hf O O O Hf O O Hf O O O O O O O O O O O O O Hf O O Hf O O O O O Hf O O O O O O O Y O O Y O O Ac Ac Ac O O O O Ac Ac O Ac O", "tags": "00000110011001011111111110001000100000011011111001110100100101001111111022111212111212111222212111111221221221112122111222122212221122221112211211111111111111111111", "positions_angstrom": [[9.438, 1.567, 7.467], [3.667, 6.087, 7.626], [10.252, 8.343, 5.846], [7.912, 2.169, 7.62], [0.241, 3.894, 8.748], [2.593, 9.19, 14.051], [2.499, 5.251, 15.8], [0.986, 3.529, 7.374], [6.335, 0.138, 7.381], [3.706, 6.192, 11.585], [4.025, 1.251, 11.6], [3.45, 8.221, 9.149], [4.907, 9.695, 5.489], [1.41, 1.912, 10.933], [9.073, 8.654, 8.346], [3.093, 3.748, 11.424], [2.425, 5.223, 11.443], [7.818, 8.788, 13.183], [1.535, 5.59, 10.124], [2.833, 7.643, 14.516], [1.106, 9.484, 13.54], [5.284, 6.129, 11.168], [6.635, 2.198, 13.664], [2.763, 10.208, 15.323], [0.015, 5.152, 9.743], [6.342, 1.71, 7.736], [2.511, 9.424, 8.559], [1.383, 8.343, 6.05], [2.06, 0.612, 20.615], [2.467, 2.821, 7.497], [5.47, 8.047, 7.43], [5.261, 2.635, 6.92], [7.9, 1.775, 14.628], [9.355, 0.16, 6.686], [1.267, 4.969, 6.7], [10.402, 2.577, 6.611], [9.43, 6.233, 9.086], [3.481, 10.419, 5.901], [10.253, 1.352, 8.861], [1.706, 10.235, 9.677], [5.421, 6.573, 9.603], [2.72, 5.62, 6.38], [3.174, 6.729, 15.827], [9.772, 4.582, 11.134], [6.072, 2.048, 9.284], [5.933, 9.808, 11.53], [2.727, 2.223, 11.83], [7.583, 8.795, 6.101], [6.082, 9.27, 6.566], [6.932, 8.564, 11.84], [4.839, 0.118, 12.437], [9.272, 7.769, 9.649], [2.229, 6.995, 5.616], [7.984, 8.166, 10.643], [9.071, 9.065, 6.757], [2.196, 9.582, 5.331], [3.776, 9.539, 13.001], [1.453, 8.596, 7.656], [3.56, 4.339, 5.713], [0.066, 7.965, 10.541], [3.37, 10.364, 7.541], [10.052, 0.183, 11.356], [4.518, 7.212, 8.438], [3.714, 2.834, 6.4], [5.669, 3.32, 14.29], [9.917, 3.981, 13.849], [7.35, 3.563, 17.247], [10.215, 5.074, 12.705], [2.32, 2.159, 13.402], [0.525, 0.74, 10.204], [6.088, 4.781, 11.34], [3.457, 1.497, 5.47], [0.296, 9.824, 22.643], [3.8, 2.05, 22.851], [5.951, 2.685, 17.137], [9.446, 10.095, 16.168], [1.116, 2.673, 15.84], [7.299, 0.578, 24.231], [7.196, 1.132, 19.219], [7.294, 9.824, 22.644], [7.236, 3.887, 18.903], [5.506, 5.867, 20.109], [0.338, 8.85, 18.719], [5.546, 6.985, 24.662], [7.302, 4.96, 20.648], [3.798, 0.577, 24.23], [9.087, 2.138, 19.352], [7.519, 9.857, 20.484], [1.755, 7.474, 19.059], [2.047, 8.416, 23.127], [9.048, 3.169, 23.147], [9.045, 4.543, 24.616], [2.048, 1.728, 24.667], [9.306, 8.461, 17.174], [5.547, 8.415, 23.127], [0.226, 10.004, 20.501], [3.199, 9.864, 17.198], [5.524, 2.383, 19.2], [1.943, 2.133, 19.305], [3.798, 4.733, 20.591], [3.721, 9.805, 20.622], [7.296, 5.835, 24.241], [3.796, 5.835, 24.241], [9.713, 6.954, 16.0], [9.046, 6.984, 24.662], [5.546, 9.789, 24.594], [2.881, 1.229, 17.724], [2.045, 4.543, 24.616], [5.548, 3.167, 23.148], [9.064, 0.707, 20.817], [2.231, 5.959, 20.388], [5.631, 8.928, 20.881], [0.296, 5.834, 24.24], [7.384, 8.169, 16.313], [3.795, 4.575, 22.662], [0.298, 0.578, 24.23], [9.011, 3.458, 20.936], [0.416, 6.061, 18.641], [8.933, 5.952, 20.426], [0.296, 4.576, 22.66], [5.547, 4.543, 24.615], [7.297, 4.577, 22.661], [2.061, 3.429, 20.988], [0.297, 2.053, 22.851], [9.05, 9.788, 24.595], [2.046, 6.984, 24.66], [3.732, 3.497, 18.987], [3.797, 7.298, 22.845], [0.296, 7.298, 22.843], [9.047, 8.414, 23.127], [8.634, 2.552, 17.293], [9.102, 8.718, 21.036], [2.049, 3.167, 23.147], [9.048, 1.727, 24.669], [7.297, 7.298, 22.844], [7.299, 2.053, 22.852], [5.08, 9.724, 17.032], [5.584, 3.39, 20.985], [0.205, 4.937, 20.408], [5.55, 1.727, 24.669], [2.048, 9.79, 24.595], [7.818, 8.953, 18.686], [4.573, 0.847, 19.821], [3.792, 9.823, 22.642], [1.347, 5.339, 12.663], [2.449, 7.641, 17.053], [7.269, 3.305, 10.432], [7.265, 2.297, 12.203], [3.546, 8.674, 18.959], [9.976, 8.676, 12.396], [5.628, 0.799, 13.724], [4.767, 6.623, 16.114], [5.81, 7.571, 18.093], [3.464, 2.943, 15.416], [10.455, 1.526, 14.203], [7.645, 4.888, 16.441], [1.895, 8.586, 20.931], [0.212, 1.01, 18.988], [9.422, 6.446, 13.038], [7.138, 0.29, 16.264], [0.068, 4.728, 16.462], [6.022, 7.232, 12.162], [7.471, 6.531, 14.596], [0.31, 3.491, 18.986]]}, "structure_after_r2SCAN": {"cell_angstrom": [10.5, 10.5, 30.0], "elements": "Si O O O O Si O Si O O O O O O O O Si O O O O Si Si O Si Si Si Si O O O O O O O O O Si O O O Si Si O O O Si O Si Si Si Si O O Si O O O O O O O Si Si O O Si Si O Si O O O O O O O Hf O O O O O O Hf Hf Hf Hf Hf Hf Hf O O Hf Hf Hf Hf Hf Hf Hf Hf Hf Hf O O O O O Hf O O O Hf O O Hf O O O O O O O O O O O O O Hf O O Hf O O O O O Hf O O O O O O O Y O O Y O O Ac Ac Ac O O O O Ac Ac O Ac O", "tags": "00000110011001011111111110001000100000011011111001110100100101001111111022111212111212111222212111111221221221112122111222122212221122221112211211111111111111111111", "positions_angstrom": [[9.438, 1.567, 7.467], [3.667, 6.087, 7.626], [10.252, 8.343, 5.846], [7.912, 2.169, 7.62], [0.241, 3.894, 8.748], [2.858, 9.104, 13.804], [2.915, 5.102, 15.442], [0.986, 3.529, 7.374], [6.335, 0.138, 7.381], [3.77, 6.207, 11.514], [4.032, 1.264, 11.26], [3.45, 8.221, 9.149], [4.907, 9.695, 5.489], [1.394, 1.934, 10.893], [9.073, 8.654, 8.346], [3.126, 3.779, 11.234], [2.481, 5.259, 11.318], [7.82, 8.997, 13.025], [1.597, 5.642, 9.999], [3.205, 7.562, 14.21], [1.405, 9.355, 13.213], [5.346, 6.228, 11.134], [6.945, 2.347, 13.376], [2.913, 10.055, 15.132], [0.064, 5.185, 9.708], [6.342, 1.71, 7.736], [2.511, 9.424, 8.559], [1.383, 8.343, 6.05], [2.549, 0.419, 20.249], [2.467, 2.821, 7.497], [5.47, 8.047, 7.43], [5.261, 2.635, 6.92], [8.112, 1.768, 14.333], [9.355, 0.16, 6.686], [1.267, 4.969, 6.7], [10.402, 2.577, 6.611], [9.43, 6.233, 9.086], [3.481, 10.419, 5.901], [10.253, 1.352, 8.861], [1.713, 10.243, 9.664], [5.464, 6.523, 9.536], [2.72, 5.62, 6.38], [3.573, 6.572, 15.461], [9.869, 4.596, 11.088], [6.082, 2.125, 9.265], [6.069, 9.967, 11.262], [2.782, 2.249, 11.658], [7.583, 8.795, 6.101], [6.082, 9.27, 6.566], [6.962, 8.683, 11.687], [4.952, 0.271, 12.14], [9.308, 7.77, 9.642], [2.229, 6.995, 5.616], [7.989, 8.114, 10.572], [9.071, 9.065, 6.757], [2.196, 9.582, 5.331], [4.079, 9.618, 12.862], [1.453, 8.596, 7.656], [3.56, 4.339, 5.713], [0.089, 7.95, 10.546], [3.37, 10.364, 7.541], [10.079, 0.133, 11.356], [4.518, 7.212, 8.438], [3.714, 2.834, 6.4], [6.18, 3.626, 14.003], [10.101, 3.954, 13.759], [7.853, 3.251, 16.858], [10.317, 5.086, 12.644], [2.568, 2.124, 13.246], [0.519, 0.728, 10.207], [6.264, 4.965, 11.434], [3.457, 1.497, 5.47], [0.8, 9.629, 22.3], [4.304, 1.855, 22.508], [6.442, 2.407, 16.764], [9.708, 9.936, 15.542], [1.584, 2.578, 15.782], [7.803, 0.382, 23.889], [7.677, 0.939, 19.003], [7.798, 9.628, 22.302], [7.771, 3.573, 18.553], [6.039, 5.632, 19.737], [0.841, 8.701, 18.34], [6.05, 6.789, 24.32], [7.815, 4.681, 20.277], [4.302, 0.381, 23.888], [9.561, 1.929, 18.988], [8.004, 9.653, 20.127], [2.224, 7.29, 18.732], [2.551, 8.22, 22.785], [9.552, 2.973, 22.804], [9.549, 4.347, 24.274], [2.552, 1.532, 24.324], [9.705, 8.394, 16.763], [6.051, 8.219, 22.784], [0.724, 9.81, 20.131], [3.602, 9.671, 16.918], [6.026, 2.15, 18.808], [2.417, 1.952, 18.942], [4.331, 4.52, 20.223], [4.218, 9.626, 20.288], [7.8, 5.639, 23.899], [4.3, 5.64, 23.898], [10.618, 7.003, 15.858], [9.55, 6.788, 24.32], [6.05, 9.594, 24.252], [3.446, 1.06, 17.426], [2.549, 4.347, 24.273], [6.052, 2.971, 22.805], [9.591, 0.489, 20.458], [2.804, 5.773, 20.036], [6.119, 8.715, 20.571], [0.8, 5.638, 23.898], [7.868, 7.754, 15.932], [4.299, 4.379, 22.319], [0.802, 0.382, 23.888], [9.491, 3.216, 20.625], [0.89, 5.879, 18.434], [9.426, 5.707, 20.154], [0.8, 4.38, 22.318], [6.051, 4.347, 24.273], [7.801, 4.381, 22.318], [2.571, 3.222, 20.655], [0.801, 1.857, 22.509], [9.554, 9.592, 24.253], [2.55, 6.788, 24.318], [4.231, 3.325, 18.61], [4.301, 7.103, 22.503], [0.8, 7.102, 22.501], [9.551, 8.218, 22.785], [9.216, 2.371, 16.916], [9.611, 8.518, 20.702], [2.553, 2.971, 22.804], [9.552, 1.531, 24.326], [7.801, 7.102, 22.502], [7.803, 1.857, 22.51], [5.447, 9.463, 16.566], [6.081, 3.17, 20.642], [0.731, 4.725, 20.106], [6.054, 1.532, 24.327], [2.552, 9.594, 24.253], [8.236, 8.709, 18.377], [5.084, 0.668, 19.559], [4.296, 9.628, 22.3], [1.431, 5.424, 12.546], [3.015, 7.42, 16.782], [7.31, 3.504, 10.227], [7.564, 2.426, 11.912], [4.038, 8.513, 18.646], [10.069, 8.618, 12.45], [5.734, 1.102, 13.368], [5.196, 6.429, 15.616], [6.27, 7.377, 17.751], [3.848, 2.789, 15.251], [10.761, 1.42, 14.218], [8.066, 4.679, 16.174], [2.378, 8.384, 20.602], [0.71, 0.817, 18.611], [9.447, 6.417, 12.958], [7.284, -0.339, 15.148], [0.426, 4.664, 16.225], [5.978, 7.427, 12.066], [7.264, 5.888, 14.18], [0.785, 3.304, 18.7]]}, "run_times": ["melt and quench of 2 cells with the learned potential PET-MAD, 64 runs (164 atoms): 2,298 to 8,428 s each on 4 vCPUs (AMD EPYC, Intel Xeon).", "r²SCAN relaxation, 128 runs (164 atoms): 363 to 3,059 s each on 16 vCPUs (AMD EPYC, Intel Xeon).", "HSE06 single point, 4 runs (164 atoms): 1,008 to 1,417 s each on 16 vCPUs (AMD EPYC, Intel Xeon)."]}